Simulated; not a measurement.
{"formula": "Y2AuGe2", "space_group": "C2/m", "property": "relaxed structure and formation energy", "method": {"name": "r²SCAN", "program": "our DFT code", "known_error": "On alloys and other crystals with few anions or none in our tests, it missed measured formation enthalpies by 0.05 eV per atom and volumes by 1.5% on average. Its competing phases and elements may have used any of our builds. Put on one zero, their energies agreed within 0.13 meV per atom in nine of ten, but about one magnetic run in fifty ended in another state."}, "notes": ["A learned potential took the relaxation's first steps, and DFT finished it. No distortion of lower symmetry was looked for, except any that an order of spins or orbitals brings, so the crystal may be unstable against one.", "The values with spin–orbit coupling rest on a further run, with no atom moved and the spins started along c. All the others leave it out. In our tests on six compounds, our DFT code and VASP differed by 0.01 eV per atom on average in the coupling's effect on the formation energy.", "The hull is built from a list of measured and predicted phases of these elements, in the same method. Most of those were relaxed by a learned potential and then loosely by DFT, which in a few left the potential's cell as it was.", "In our tests the cohesive energies of 22 transition metals missed by 0.4 eV per atom on average, and a compound carries its elements' errors in proportion.", "The states at the Fermi level are averaged over about 0.1 eV.", "A label such as Y1 counts that element's sites, in the structure's order.", "The formation energy is relative to hcp Y (ferromagnetic in r²SCAN, unlike the real metal; the moments lower that metal by about 40 meV per Y atom), fcc Au and diamond Ge.", "Our list of phases has no other structure of this formula, so none was compared."], "caution": "Some of these results are doubtful; see the notes after them.", "structure": {"cell": {"a": 10.764, "b": 4.324, "c": 10.369, "beta": 117.41}, "sites": [["Y", "4i", 0.0036, 0, 0.323], ["Y", "4i", 0.1865, 0, 0.1044], ["Au", "4i", 0.282, 0, 0.6575], ["Ge", "4i", 0.3646, 0, 0.4352], ["Ge", "4i", 0.4666, 0, 0.1081]], "relaxed_in": "r²SCAN", "before_relaxation": {"source": "a guess, made by putting other elements into a known structure and scaling its cell", "space_group": "C2/m", "cell": {"a": 10.787, "b": 4.384, "c": 10.394, "beta": 117.92}, "sites": [["Y", "4i", 0.0026, 0, 0.3204], ["Y", "4i", 0.1868, 0, 0.1009], ["Au", "4i", 0.2765, 0, 0.6508], ["Ge", "4i", 0.3698, 0, 0.4361], ["Ge", "4i", 0.4739, 0, 0.107]]}}, "values": {"formation_energy_eV_per_atom": -0.892, "energy_above_hull_meV_per_atom": 51, "cohesive_energy_eV_per_atom": 4.78, "band_gap_eV": 0.0, "states_at_fermi_level_per_eV_per_atom": 0.48, "unenhanced_sommerfeld_coefficient_mJ_per_K2_per_mol_of_atoms": 1.13, "density_g_per_cm3": 8.06, "volume_Å3_per_atom": 21.42, "magnetic_order": "ferromagnetic", "kind_of_order_is_decided_in_this_method": true, "net_moment_μB_per_formula_unit": 0.37, "formation_energy_with_spin_orbit_eV_per_atom": -0.904, "band_gap_with_spin_orbit_eV": 0.0, "states_at_fermi_level_with_spin_orbit_per_eV_per_atom": 0.49, "dimensions_of_bonding": 3, "is_polar": false, "nearest_neighbours_Å": {"Au–Ge": 2.59, "Ge–Ge": 2.59, "Y–Ge": 2.98}, "neighbours": {"Y1": "7 Ge at 3.00 to 3.51 Å, 4 Au (2 at 3.10, 1 at 3.17 and 1 at 3.38 Å) and 4 Y (1 at 3.62, 1 at 3.71 and 2 at 3.79 Å)", "Y2": "6 Ge at 2.98 to 3.22 Å, 2 Au at 3.18 Å and 6 Y at 3.58 to 3.79 Å", "Au": "4 Ge (2 at 2.59, 1 at 2.68 and 1 at 2.83 Å) and 6 Y at 3.10 to 3.38 Å", "Ge1": "3 Au (2 at 2.59 and 1 at 2.83 Å), 1 Ge at 2.59 Å and 5 Y (1 at 3.06, 2 at 3.11 and 2 at 3.14 Å) [1 more Y at 3.51 Å]", "Ge2": "1 Ge at 2.65 Å, 1 Au at 2.68 Å and 7 Y (2 at 2.98, 3 at 3.00 and 2 at 3.22 Å)"}, "shortest_distances_of_other_pairs_Å": {"Au–Au": 3.71}, "lowest_mixture_of_other_formulas": [{"formula": "YAuGe", "space_group": "P6_3mc", "share_of_atoms": 0.6, "formation_energy_eV_per_atom": -0.919, "structure_is_from": "the Materials Project"}, {"formula": "YGe", "space_group": "Cmcm", "share_of_atoms": 0.4, "formation_energy_eV_per_atom": -0.977, "structure_is_from": "the Materials Project"}], "energy_above_that_mixture_meV_per_atom": 51}, "notes_on_the_results": {"notes": ["DFT often gives a metal weak moments that the real one lacks, so this one's may not be real."]}, "run_times": {"relaxation_and_ground_state": ["The learned potential PET-MAD, first guess at the structure, which DFT may not use (10 atoms): 14 s on 4 vCPUs (AMD EPYC).", "Our DFT code, r²SCAN single point, 2 runs (10 atoms): 18 s (192 k-points, light settings) and 27 s (48 k-points, spin-polarised) on 4 vCPUs (Intel Xeon).", "Our DFT code, r²SCAN single point, 11 runs: from 11 s (10 atoms, 192 k-points, spin-polarised, light settings) to 65 s (10 atoms, 480 k-points, spin-polarised) on 16 vCPUs, summing to 6.3 min.", "Our DFT code, r²SCAN relaxation, 2 runs (10 atoms, 200 k-points): 25 s (5 steps) and 49 s (spin-polarised, 7 steps) on 16 vCPUs (Intel Xeon).", "Our DFT code, r²SCAN single point with band energies (10 atoms, 480 k-points, bands at 283 k-points, spin-polarised): 60 s on 16 vCPUs (Intel Xeon).", "Our DFT code, r²SCAN single point with density of states (10 atoms, 100 k-points, 800-point k-mesh for the density of states, spin-polarised): 29 s on 16 vCPUs (Intel Xeon).", "Our DFT code, r²SCAN+SOC single point with density of states (10 atoms, 100 k-points, 800-point k-mesh for the density of states): 2.0 min on 16 vCPUs (Intel Xeon).", "Together these used 3.0 vCPU-hours."]}}